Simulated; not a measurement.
{"formula": "NaAlSi3O8", "space_group": "P-1", "property": "orbital make-up of the electronic states", "method": {"name": "r²SCAN, with Löwdin's projections of the states", "program": "our DFT code", "known_error": "In our tests on 61 crystals, our DFT code and VASP agreed within 0.05 eV on a centre and 1 point on a share nine times in ten, but another choice of orbitals often changes a share by 10 to 60% of itself, and typically moves a centre by 0.1 eV, or by 0.3 for an early metal's d and 0.7 for a metal's p."}, "notes": ["Our DFT code projects the states on free atoms' orbitals, made orthogonal by Löwdin's method, and our own script averages over energy, so counts and shares are approximate.", "A shell's centre is the mean energy of the middle 80% of its filled states, over all its element's atoms, and its marks are the means around their 10% and 90% points. Its count includes its share of the bonds, so a formally empty shell has one too.", "What a shell has below the lowest energy that is counted, as in the 2s bands of N, O and F, is left out, so its count can be short.", "Energies are from the valence-band top, and states are counted down to −12 eV. A shell may have gaps between its marks, so its centre is a mean and needn't be a level. Weight in a distant band can pull a mark far out, and the centre too.", "The shares of the highest filled and the lowest empty state are means over any states that are degenerate with them. Those within 0.3 eV can differ, since a flatter band nearby can outweigh that state.", "The remaining notes are on the crystal's structure and ground state.", "The gap in r²SCAN is typically 20 to 30% too narrow, by our tests."], "caution": "Some of these results are doubtful; see the notes after them.", "values": {"filled_shells": {"Al 3p": {"electrons_per_atom": 0.7, "centre_eV": -3.36, "lower_mark_eV": -5.1, "upper_mark_eV": -1.2}, "Si 3p": {"electrons_per_atom": 0.9, "centre_eV": -4.47, "lower_mark_eV": -6.8, "upper_mark_eV": -1.9}, "O 2p": {"electrons_per_atom": 5.2, "centre_eV": -2.6, "lower_mark_eV": -6.3, "upper_mark_eV": -0.6}}, "shares_within_0.3_eV_of_the_valence_band_top_percent": {"O 2p": 98, "the rest": 1}, "shares_within_0.3_eV_of_the_conduction_band_bottom_percent": {"O 2p": 2, "Al 3p": 2, "Si 3p": 2, "the rest": 94}, "shares_of_the_highest_filled_state_percent": {"O 2p": 98, "the rest": 1}, "shares_of_the_lowest_empty_state_percent": {"Al 3p": 1, "O 2p": 1, "the rest": 98}}, "structure": {"cell": {"a": 7.174, "b": 7.429, "c": 7.714, "alpha": 115.16, "beta": 107.47, "gamma": 100.48}, "sites": [["Na", "2i", 0.1448, 0.2747, 0.2521], ["Al", "2i", 0.2077, 0.842, 0.1764], ["Si", "2i", 0.237, 0.1823, 0.8252], ["Si", "2i", 0.3123, 0.5807, 0.7996], ["Si", "2i", 0.3595, 0.7965, 0.5599], ["O", "2i", 0.0338, 0.1225, 0.8656], ["O", "2i", 0.1898, 0.7063, 0.9198], ["O", "2i", 0.2245, 0.3288, 0.7176], ["O", "2i", 0.2599, 0.9683, 0.6704], ["O", "2i", 0.2679, 0.7081, 0.3108], ["O", "2i", 0.278, 0.5902, 0.5848], ["O", "2i", 0.3892, 0.1025, 0.3198], ["O", "2i", 0.4376, 0.317, 0.0538]], "relaxed_in": "r²SCAN", "starting_structure": "a measured one from the Crystallography Open Database"}, "ground_state": {"method": "r²SCAN", "program": "our DFT code", "energy_above_hull_meV_per_atom": 0, "magnetic_order": "none"}, "notes_on_the_results": {"notes": ["The rest of the states lies in shells that aren't named, such as most elements' outer s, or in no orbital, as between the atoms. At the conduction-band bottom it is so large that the named shells are a poor description. Most metals' empty p shells aren't projected on, so their neighbours' counts and shares take in part of that weight."]}, "run_times": {"this_property": ["Our DFT code, r²SCAN single point with density of states (26 atoms, 4×4×4 k-mesh, 9×9×9 k-mesh for the density of states): 65 s on 16 vCPUs (AMD EPYC)."]}}